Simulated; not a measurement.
{"formula": "SrNbO3", "space_group": "Pm-3m", "property": "dilute substitutional solute", "of": {"solute": "Co"}, "method": {"name": "r²SCAN supercell, relaxed in a fixed cell and corrected for its strain", "program": "dft", "known_error": "In pure non-magnetic metals, plain r²SCAN missed 22 measured heats of solution by 0.13 eV on average and up to 0.5, 32 changes of volume by 0.6 Å³ and up to 3.8, with transition metals' the worst, and 18 bindings with a vacancy by 0.07 eV and up to 0.2, and all three heats at saturation were 0.3 to 0.7 eV too high; no compound was checked."}, "notes": ["One atom of Co took the place of one of Nb or Sr or O in a supercell of 60 atoms that repeats every 9.9 Å, and the atoms were relaxed in the fixed cell. Each of three unlike sites was calculated.", "The remaining notes are on the crystal's structure and ground state.", "A measured crystal that otherwise matches it is reported with a distortion to a lower symmetry, which the calculated one lacks."], "values": {"replaces": "Nb", "heat_of_solution_from_its_element_eV": 1.74, "chemical_potential_of_the_replaced_atom_for_that_heat_from_its_element_eV": -0.12, "heat_of_solution_at_saturation_eV": 1.87, "change_of_volume_Å3_per_solute_atom": -3.6, "solute_moment_μB": 2.2}, "structure": {"cell": {"a": 4.038}, "sites": [["Sr", "1a", 0, 0, 0], ["Nb", "1b", 0.5, 0.5, 0.5], ["O", "3c", 0, 0.5, 0.5]], "relaxed_in": "r²SCAN", "starting_structure": "a calculated one from the Materials Project"}, "ground_state": {"method": "r²SCAN", "program": "dft", "energy_above_hull_meV_per_atom": 4, "magnetic_order": "none"}, "notes_on_the_results": {"notes": ["Its heat of solution on Nb is 1.74 eV, counted from ferromagnetic fcc Co (space group Fm-3m, lower in r²SCAN than its usual form). That is for the growth of the host that favours the solute most, with a chemical potential, counted from the element at 0 K, of −0.12 eV for Nb, in equilibrium with solid Sr₄Nb₂O₉ from the Materials Project, solid Sr₇Nb₆O₂₁ from the Materials Project and solid SrNb₂O₄ from the Materials Project. The heat would be 3.85 eV on Sr and 4.16 eV on O, in the growth that favours each. At saturation the heat on Nb is 1.87 eV, with chemical potentials, counted from the elements at 0 K, of −0.13 eV for Co and −0.12 eV for Nb, in equilibrium with solid Sr₄Nb₂O₉ from the Materials Project, solid Sr₇Nb₆O₂₁ from the Materials Project, solid SrNb₂O₄ from the Materials Project and solid NbCo from the Materials Project. The higher the heat at saturation, the less dissolves. r²SCAN puts the magnetic metal Co too low in energy beside many of its compounds, so a heat that is counted from it may be some tenths of an eV too high, above all where the solute loses its moment.", "With the Co on Nb, relaxing moves the nearest atoms: 6 O by 0.09 Å outwards on average. The Co stays on the site, and as nearest neighbours has 6 O at 2.10 to 2.12 Å. By the cell's stress and the host's bulk modulus, each atom of Co would shrink the crystal by 3.6 Å³, or 27% of a mean atom's volume. The solute is set against the supercell relaxed without it, which lies 0.15 eV under the undistorted crystal. The Co has a moment of 2.25 μB. A real solute's may fluctuate or be screened, which this calculation can't show, and its size and heat depend on it. The cell has a net moment of 3.07 μB, along the solute's. The host's largest moments, up to 0.10 μB, are on 2 Nb at 5.7 Å from the solute's site.", "On Sr the Co would change the volume by −3.8 Å³, ends 1.15 Å off the site, has a moment of 1.86 μB, and has 5 O at 2.08 to 2.30 Å. On O it would change the volume by +9.4 Å³, has next to no moment, and has 2 Nb at 2.04 Å.", "No site between the atoms was calculated. Each cell was relaxed again after the Co had been pushed 0.3 Å off its place, so that no symmetry could hold it. That lowered the cell's energy by 1.07 eV for the lone Co on Sr and 0.18 eV for the lone Co on O, and the results above are for those forms. A lower form may still have been missed. Zero-point motion and the entropy of vibrations are left out."]}, "run_times": {"this_property": ["Choice of a supercell: 2 s on 16 vCPUs (AMD EPYC).", "r²SCAN single point (5 atoms, 2,304 k-points): 15 s on 4 vCPUs (AMD EPYC).", "r²SCAN single point, 2 runs (5 atoms, 2,304 k-points): 23 to 24 s each on 4 vCPUs (AMD EPYC).", "r²SCAN single point, 13 runs (60 atoms): from 52 s (3×3×3 k-mesh, spin-polarised) to 8.9 min (192 k-points, spin-polarised) on 16 vCPUs (AMD EPYC), summing to 38 min.", "r²SCAN relaxation in a fixed cell, 17 runs (60 atoms, 3×3×3 k-mesh): from 21 s (4 steps) to 6.9 min (spin-polarised, 9 steps) on 16 vCPUs (AMD EPYC), summing to 33 min.", "Together these used 19 vCPU-hours.", "Its runs, timed or not, include those on the perfect crystal, but not any shared ones behind its elements' energies and its competing phases."]}}